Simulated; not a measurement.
{"formula": "Tb(HCO2)3", "space_group": "R3m", "property": "band gap under pressure", "method": {"name": "r²SCAN, from cells of slightly less and more volume with the shape and atoms relaxed, at 0 K", "program": "our DFT code", "known_error": "In our tests of r²SCAN on nine mostly stiff crystals without moments, the gap's dE/d ln V was on average 1.0 eV from the measured one and its dE/dP 7 meV per GPa, though a soft crystal's error per GPa can be many times that; none of those tests used our PAW files with 4f in the core."}, "notes": ["With 4f held in the core, the band edges are those of the other electrons, and the real crystal may have a 4f level between them.", "The remaining notes are on the crystal's structure and ground state.", "Tb is calculated as trivalent, with its 4f electrons held in the core, so their moment and levels are left out. Its PAW file is pslibrary's, regenerated with an added f projector that was set by agreement with VASP.", "Tb's filled 4f level can really lie above the anions' bands, and narrow the gap greatly.", "The gap in r²SCAN is usually too narrow, unless a real 4f level lies inside it."], "values": {"gap_slope_with_pressure_meV_per_GPa": -18.6, "gap_slope_with_log_volume_eV": 1.73, "least_direct_gap_slope_with_log_volume_eV": 1.73, "hydrostatic_bulk_modulus_GPa": 92.9}, "structure": {"cell": {"a": 10.377, "c": 3.968}, "sites": [["Tb", "3a", 0, 0, 0], ["H", "9b", 0.1614, 0.8386, 0.4752], ["C", "9b", 0.1797, 0.8203, 0.212], ["O", "9b", 0.1317, 0.8683, 0.9836], ["O", "9b", 0.2493, 0.7507, 0.1608]], "relaxed_in": "r²SCAN", "starting_structure": "a calculated one from the Materials Project"}, "ground_state": {"method": "r²SCAN", "program": "our DFT code", "energy_above_hull_meV_per_atom": 128, "band_gap_eV": 4.58, "magnetic_order_without_4f_moments": "none"}, "notes_on_the_results": {"notes": ["With 2% less and more volume (steps of 0.02 in ln V), and the shape and atoms relaxed, the pressure changes by +1.96 and −1.76 GPa, which is a bulk modulus of 92.9 GPa. Each 1% of volume changes a by 0.29% and c by 0.41%.", "The r²SCAN gap changes by −36 meV when squeezed and by +33 meV when stretched, so dE/d ln V is 1.73 eV and dE/dP is −18.6 meV per GPa.", "The gap stays direct, so the least direct gap has nearly the same slope."]}, "run_times": {"this_property": ["Our DFT code, r²SCAN relaxation in a fixed cell, 5 runs (13 atoms, 432 k-points): from 6 s (2 steps) to 17 s (5 steps) on 16 vCPUs (AMD EPYC), summing to 53 s.", "Our DFT code, r²SCAN single point with band energies, 3 runs (13 atoms, 112 k-points): from 10 s to 12 s (both of those: bands at 45 k-points) on 4 vCPUs (AMD EPYC), summing to 32 s.", "Together these used 16 vCPU-minutes."]}}